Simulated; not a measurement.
{"formula": "Ba3V2O8", "space_group": "R-3m", "property": "relaxed structure and ground state", "method": {"name": "optB86b-vdW", "program": "VASP 6.6.1", "in_general": "The crystal is relaxed with density functional theory in VASP, a plane-wave PAW code, using optB86b-vdW, a nonlocal van der Waals functional, with spin. DFT starts from a learned potential's guess (PET-MAD or PET-OMat) where that lies near the starting structure, and from the starting structure too where the guess goes far. A few collinear magnetic orders are tried wherever a moment survives, and the relaxation keeps the starting symmetry unless such an order lowers it. All this is at 0 K, for perfectly ordered crystals, without zero-point energy, spin–orbit coupling or a Hubbard U. VASP gives the energies, forces and stresses, and our own optimiser moves the atoms and the cell, with the stress corrected for the finite cutoff."}, "values": {"volume_Å3_per_atom": 15.73, "density_g_per_cm3": 5.21, "formation_energy_eV_per_atom": -3.089, "band_gap_eV": 3.73, "least_direct_gap_eV": 3.9, "magnetic_order": "none"}, "structure": {"cell": {"a": 5.765, "c": 21.321}, "sites": [["Ba", "3a", 0, 0, 0], ["Ba", "6c", 0, 0, 0.2052], ["V", "6c", 0, 0, 0.4072], ["O", "6c", 0, 0, 0.3271], ["O", "18h", 0.1623, 0.8377, 0.5654]], "relaxed_in": "optB86b-vdW", "starting_structure": "a measured one from the Crystallography Open Database", "before_relaxation": {"space_group": "R-3m", "cell": {"a": 5.773, "c": 21.339}, "sites": [["Ba", "3a", 0, 0, 0], ["Ba", "6c", 0, 0, 0.2051], ["V", "6c", 0, 0, 0.4073], ["O", "6c", 0, 0, 0.3282], ["O", "18h", 0.1616, 0.8384, 0.5655]]}}, "measured": ["Measured at an unlisted temperature: a = 5.773 Å and c = 21.339 Å (Solid State Sciences 10, 370, 2008; COD 9017819). The relaxed volume is 0.4% smaller. In the measured cell, the relaxed fractional coordinates put every atom within 0.03 Å of its measured place."], "notes_on_the_results": {"notes": ["Relaxed Ba₃V₂O₈: space group R-3m, 13 atoms in the primitive cell, 15.73 Å³ per atom, 5.21 g/cm³", "Neighbours: Ba1 has 12 O (6 at 2.75 and 6 at 3.33 Å). Ba2 has 10 O (1 at 2.60, 3 at 2.80 and 6 at 2.94 Å). V has 4 O (1 at 1.71 and 3 at 1.72 Å) [VO₄ tetrahedron]. O1 has 1 V at 1.71 Å and 4 Ba (1 at 2.60 and 3 at 3.33 Å). O2 has 1 V at 1.72 Å and 4 Ba (1 at 2.75, 1 at 2.80 and 2 at 2.94 Å). The shortest Ba–V distance is 3.52 Å, Ba–Ba 3.71 Å and V–V 3.96 Å.", "Formation energy: −3.089 eV per atom, from bcc Ba (space group Im-3m), bcc V (space group Im-3m) and O₂ molecules.", "Magnetism: no moments survive from a start with parallel spins.", "Band gap (optB86b-vdW): 3.73 eV, indirect, from the zone-boundary point k = (0, 0, 1.5) to the zone-boundary point k = (0.5, 0, 0.5). The least direct gap is 3.90 eV, at the zone-boundary point k = (0.5, 0, 0.5). Here k is in the reciprocal axes of the conventional cell."]}, "run_times": {"this_calculation": ["VASP, optB86b-vdW single point, 2 runs (13 atoms): 67 s (25 k-points, spin-polarised, light settings) and 2.0 min (108 k-points) on 16 vCPUs.", "The learned potential PET-OMat, finite-difference Hessian to precondition DFT's relaxation (13 atoms): 8 s on 4 vCPUs (Intel Xeon).", "VASP, optB86b-vdW relaxation (13 atoms, 25 k-points, 4 steps): 2.7 min on 16 vCPUs (AMD EPYC).", "VASP, optB86b-vdW single point with band energies (13 atoms, 4×4×4 k-mesh, bands at 84 k-points): 3.1 min on 16 vCPUs (AMD EPYC).", "Together these used 2.4 vCPU-hours."]}}